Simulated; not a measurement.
{"series": "NO*, on the clean faces of conductors", "what_changes": "the face", "about": "These values are gathered from the members' own records, and the series may have further members that aren't given here. A pair of members is compared in the methods that have both. The methods disagree on it if two put it in opposite orders, each by more than any stated margin, and it's otherwise too close to tell if one is within that margin. Signs are counted likewise. A percentage is null where the mean size is within the margin. Agreement between methods doesn't show that they're right.", "quantities": [{"quantity": "the energy of NO(g) → NO*, in eV", "methods_and_checks": ["Plane-wave PAW DFT. rev-vdW-DF2 made the structures and vibrations, from starts that learned potentials proposed, and r²SCAN+rVV10, optB88-vdW and RPBE are single points on those structures. optB88-vdW is close kin to rev-vdW-DF2, so their agreement shows little, and RPBE has no dispersion, so it binds large fragments too weakly. A star marks what is adsorbed. Each fragment is alone in its cell on a clean face, where a film that grows is crowded and rough. Energies are electronic, with no zero-point energy unless they say so. Against 9 binding energies of H, O and small molecules on Ru, Rh and Ir, derived from measurements, the mean absolute error was 0.33 eV (29% of the mean size) in rev-vdW-DF2, 0.49 (43%) in r²SCAN+rVV10, 0.33 (29%) in optB88-vdW and 0.29 (25%) in RPBE. In rev-vdW-DF2, all of them were too strong. RPBE's error is mostly that of NH₃ and two alkanes, which it binds too weakly or not at all. In rev-vdW-DF2, 7 differences between them of over 0.2 eV (0.61 on average) were 25% off, and 100% had the right sign. So rev-vdW-DF2 missed our pass mark (0.2 eV and 25%, with differences under 50% off and 85% right in sign). Trends between faces are barely tested. No measured case had a halogen, a precursor or a large ligand, or was on Mo or a compound."], "members": [{"member": "Al₃Sc(111)", "rev-vdW-DF2": -3.22, "r²SCAN+rVV10": -3.21, "optB88-vdW": -3.31, "RPBE": -2.42}, {"member": "Al₃Ta(110)", "rev-vdW-DF2": -2.57, "r²SCAN+rVV10": -2.5, "optB88-vdW": -2.66, "RPBE": -1.79}, {"member": "Al₃Ti(110)", "rev-vdW-DF2": -3.09, "r²SCAN+rVV10": -3.02, "optB88-vdW": -3.19, "RPBE": -2.03}, {"member": "C49-TiSi₂(021)", "note": "It moves an atom of the slab by 0.99 Å, so it doesn't simply lie on the face as that was cut.", "rev-vdW-DF2": -2.73, "r²SCAN+rVV10": -2.7, "optB88-vdW": -2.81, "RPBE": -1.73}, {"member": "C54-TiSi₂(111)", "rev-vdW-DF2": -2.67, "r²SCAN+rVV10": -2.57, "optB88-vdW": -2.69, "RPBE": -1.69}, {"member": "C54-TiSi₂(131)", "rev-vdW-DF2": -3.75, "r²SCAN+rVV10": -3.8, "optB88-vdW": -3.78, "RPBE": -2.93}, {"member": "Co(0001)", "rev-vdW-DF2": -2.67, "r²SCAN+rVV10": -2.39, "optB88-vdW": -2.6, "RPBE": -1.91}, {"member": "CoAl(110)", "rev-vdW-DF2": -2.72, "r²SCAN+rVV10": -2.72, "optB88-vdW": -2.62, "RPBE": -2.07}, {"member": "CoSi(100)", "rev-vdW-DF2": -2.54, "r²SCAN+rVV10": -2.53, "optB88-vdW": -2.47, "RPBE": -2.09}, {"member": "CoSi₂(110)", "rev-vdW-DF2": -2.17, "r²SCAN+rVV10": -2.12, "optB88-vdW": -2.15, "RPBE": -1.78}, {"member": "CoSi₂(111)", "rev-vdW-DF2": -1.74, "r²SCAN+rVV10": -1.7, "optB88-vdW": -1.73, "RPBE": -1.03}, {"member": "CsCl-type RuSi(110)", "rev-vdW-DF2": -2.03, "r²SCAN+rVV10": -1.92, "optB88-vdW": -1.97, "RPBE": -1.58}, {"member": "Cu(111)", "rev-vdW-DF2": -1.25, "r²SCAN+rVV10": -1.3, "optB88-vdW": -1.2, "RPBE": -0.66}, {"member": "D0₂₃-ZrAl₃(110)", "note": "In DFT 2 of its 5 starts didn't stay whole, and the lowest of those became N* + O*, so this minimum may be a high and short-lived one, whose energy is no guide to how strongly the face binds it.", "rev-vdW-DF2": -3.22, "r²SCAN+rVV10": -3.19, "optB88-vdW": -3.31, "RPBE": -2.23}, {"member": "HfN(100)", "rev-vdW-DF2": -2.98, "r²SCAN+rVV10": -3.33, "optB88-vdW": -3.13, "RPBE": -2.39}, {"member": "HfSi(210)", "rev-vdW-DF2": -3.35, "r²SCAN+rVV10": -3.39, "optB88-vdW": -3.38, "RPBE": -2.52}, {"member": "Ir(100)", "rev-vdW-DF2": -2.6, "r²SCAN+rVV10": -2.65, "optB88-vdW": -2.54, "RPBE": -2.0}, {"member": "Ir(111)", "rev-vdW-DF2": -2.24, "r²SCAN+rVV10": -2.26, "optB88-vdW": -2.15, "RPBE": -1.55}, {"member": "Ir(211)", "rev-vdW-DF2": -2.93, "r²SCAN+rVV10": -3.02, "optB88-vdW": -2.85, "RPBE": -2.52}, {"member": "IrAl(110)", "rev-vdW-DF2": -2.01, "r²SCAN+rVV10": -2.02, "optB88-vdW": -1.91, "RPBE": -1.58}, {"member": "IrSi(011)", "rev-vdW-DF2": -1.6, "r²SCAN+rVV10": -1.49, "optB88-vdW": -1.61, "RPBE": -0.94}, {"member": "Mo(110)", "rev-vdW-DF2": -3.82, "r²SCAN+rVV10": -3.96, "optB88-vdW": -3.8, "RPBE": -2.97}, {"member": "Mo(111)", "rev-vdW-DF2": -3.55, "r²SCAN+rVV10": -3.61, "optB88-vdW": -3.48, "RPBE": -2.7}, {"member": "Mo(321)", "note": "In DFT 4 of its 5 starts didn't stay whole, and the lowest of those became N* + O*, so this minimum may be a high and short-lived one, whose energy is no guide to how strongly the face binds it.", "rev-vdW-DF2": -3.62, "r²SCAN+rVV10": -3.75, "optB88-vdW": -3.57, "RPBE": -2.92}, {"member": "Mo₃Si(110)", "rev-vdW-DF2": -2.35, "r²SCAN+rVV10": -2.17, "optB88-vdW": -2.32, "RPBE": -1.86}, {"member": "Mo₅Si₃(110)", "rev-vdW-DF2": -2.83, "r²SCAN+rVV10": -2.88, "optB88-vdW": -2.83, "RPBE": -1.98}, {"member": "NbSi₂(10-12)", "note": "It moves an atom of the slab by 1.26 Å, so it doesn't simply lie on the face as that was cut. In DFT 1 of its 3 starts didn't stay whole, and the lowest of those became N* + O*, so this minimum may be a high and short-lived one, whose energy is no guide to how strongly the face binds it.", "rev-vdW-DF2": -2.87, "r²SCAN+rVV10": -2.82, "optB88-vdW": -2.89, "RPBE": -1.97}, {"member": "Ni(111)", "rev-vdW-DF2": -2.66, "r²SCAN+rVV10": -2.56, "optB88-vdW": -2.6, "RPBE": -1.96}, {"member": "NiAl(100)", "rev-vdW-DF2": -3.98, "r²SCAN+rVV10": -4.09, "optB88-vdW": -4.13, "RPBE": -3.18}, {"member": "NiAl(110)", "rev-vdW-DF2": -2.03, "r²SCAN+rVV10": -2.14, "optB88-vdW": -2.07, "RPBE": -1.06}, {"member": "NiSi(010)", "rev-vdW-DF2": -2.61, "r²SCAN+rVV10": -2.76, "optB88-vdW": -2.64, "RPBE": -1.82}, {"member": "NiSi(111)", "rev-vdW-DF2": -2.82, "r²SCAN+rVV10": -2.98, "optB88-vdW": -2.85, "RPBE": -1.91}, {"member": "NiSi₂(111)", "note": "It moves an atom of the slab by 0.84 Å, so it doesn't simply lie on the face as that was cut.", "rev-vdW-DF2": -1.63, "r²SCAN+rVV10": -1.42, "optB88-vdW": -1.77, "RPBE": -0.96}, {"member": "Ni₂Al₃(10-11)", "rev-vdW-DF2": -4.17, "r²SCAN+rVV10": -4.38, "optB88-vdW": -4.31, "RPBE": -3.3}, {"member": "Pt(111)", "rev-vdW-DF2": -2.07, "r²SCAN+rVV10": -2.18, "optB88-vdW": -1.98, "RPBE": -1.37}, {"member": "PtSi(011)", "rev-vdW-DF2": -1.42, "r²SCAN+rVV10": -1.5, "optB88-vdW": -1.41, "RPBE": -0.83}, {"member": "Rh(100)", "rev-vdW-DF2": -2.74, "r²SCAN+rVV10": -2.83, "optB88-vdW": -2.69, "RPBE": -2.16}, {"member": "Rh(111)", "rev-vdW-DF2": -2.68, "r²SCAN+rVV10": -2.76, "optB88-vdW": -2.6, "RPBE": -2.01}, {"member": "Rh(211)", "rev-vdW-DF2": -2.89, "r²SCAN+rVV10": -2.94, "optB88-vdW": -2.83, "RPBE": -2.38}, {"member": "RhAl(110)", "rev-vdW-DF2": -1.73, "r²SCAN+rVV10": -1.65, "optB88-vdW": -1.64, "RPBE": -1.14}, {"member": "Ru(0001)", "rev-vdW-DF2": -2.86, "r²SCAN+rVV10": -2.9, "optB88-vdW": -2.79, "RPBE": -2.18}, {"member": "Ru(10-11)", "rev-vdW-DF2": -3.06, "r²SCAN+rVV10": -3.19, "optB88-vdW": -2.99, "RPBE": -2.15}, {"member": "Ru(10-15)", "rev-vdW-DF2": -3.22, "r²SCAN+rVV10": -3.38, "optB88-vdW": -3.13, "RPBE": -2.26}, {"member": "RuAl(100)", "rev-vdW-DF2": -3.3, "r²SCAN+rVV10": -3.19, "optB88-vdW": -3.39, "RPBE": -2.51}, {"member": "RuAl(110)", "rev-vdW-DF2": -2.85, "r²SCAN+rVV10": -2.87, "optB88-vdW": -2.78, "RPBE": -2.42}, {"member": "ScSi(010)", "rev-vdW-DF2": -3.46, "r²SCAN+rVV10": -3.49, "optB88-vdW": -3.59, "RPBE": -2.65}, {"member": "TaSi₂(10-12)", "note": "It moves an atom of the slab by 0.94 Å, so it doesn't simply lie on the face as that was cut.", "rev-vdW-DF2": -2.94, "r²SCAN+rVV10": -2.91, "optB88-vdW": -3.0, "RPBE": -2.05}, {"member": "TiN(100)", "rev-vdW-DF2": -1.9, "r²SCAN+rVV10": -2.07, "optB88-vdW": -2.0, "RPBE": -1.25}, {"member": "Ti₅Si₃(0001)", "note": "It has no spin in r²SCAN+rVV10, which would make the slab a stronger magnet. Its energy includes rev-vdW-DF2's change with spin less the clean slab's, of -0.01 eV. It had the program's warning on its electronic state: unconfirmed state.", "rev-vdW-DF2": -4.75, "r²SCAN+rVV10": -4.82, "optB88-vdW": -4.68, "RPBE": -3.68}, {"member": "W(110)", "note": "In DFT 1 of its 4 starts didn't stay whole, and the lowest of those became N* + O*, so this minimum may be a high and short-lived one, whose energy is no guide to how strongly the face binds it.", "rev-vdW-DF2": -3.78, "r²SCAN+rVV10": -3.95, "optB88-vdW": -3.73, "RPBE": -3.01}, {"member": "ZrSi₂(021)", "note": "It moves an atom of the slab by 1.09 Å, so it doesn't simply lie on the face as that was cut.", "rev-vdW-DF2": -2.88, "r²SCAN+rVV10": -2.88, "optB88-vdW": -2.97, "RPBE": -1.94}, {"member": "hexagonal MoSi₂(10-11)", "note": "In DFT 1 of its 5 starts didn't stay whole, and the lowest of those became N* + O*, so this minimum may be a high and short-lived one, whose energy is no guide to how strongly the face binds it.", "rev-vdW-DF2": -2.49, "r²SCAN+rVV10": -2.62, "optB88-vdW": -2.54, "RPBE": -1.57}, {"member": "tetragonal MoSi₂(110)", "note": "In DFT 1 of its 4 starts didn't stay whole, and the lowest of those became N* + O*, so this minimum may be a high and short-lived one, whose energy is no guide to how strongly the face binds it.", "rev-vdW-DF2": -3.18, "r²SCAN+rVV10": -3.27, "optB88-vdW": -3.19, "RPBE": -2.31}, {"member": "tetragonal MoSi₂(112)", "note": "It moves distant atoms of the slab by up to 0.44 Å, so its energy may include a change of the face itself.", "rev-vdW-DF2": -2.53, "r²SCAN+rVV10": -2.55, "optB88-vdW": -2.59, "RPBE": -1.74}, {"member": "tetragonal WSi₂(112)", "note": "It moves distant atoms of the slab by up to 0.43 Å, so its energy may include a change of the face itself.", "rev-vdW-DF2": -2.66, "r²SCAN+rVV10": -2.72, "optB88-vdW": -2.71, "RPBE": -1.87}, {"member": "β-Mo₂N(001)", "rev-vdW-DF2": -3.77, "r²SCAN+rVV10": -3.85, "optB88-vdW": -3.75, "RPBE": -2.82}, {"member": "γ-TiAl(110)", "rev-vdW-DF2": -3.87, "r²SCAN+rVV10": -3.88, "optB88-vdW": -3.94, "RPBE": -2.85}, {"member": "δ-Ni₂Si(100)", "rev-vdW-DF2": -2.17, "r²SCAN+rVV10": -2.19, "optB88-vdW": -2.08, "RPBE": -1.77}, {"member": "ε-TaN(10-11)", "rev-vdW-DF2": -4.41, "r²SCAN+rVV10": -4.65, "optB88-vdW": -4.46, "RPBE": -3.59}, {"member": "η₂-CuAl(001)", "rev-vdW-DF2": -2.65, "r²SCAN+rVV10": -2.6, "optB88-vdW": -2.79, "RPBE": -1.79}, {"member": "θ-CuAl₂(001)", "note": "In DFT 1 of its 4 starts didn't stay whole, and the lowest of those became N* + O*, so this minimum may be a high and short-lived one, whose energy is no guide to how strongly the face binds it.", "rev-vdW-DF2": -3.35, "r²SCAN+rVV10": -3.43, "optB88-vdW": -3.49, "RPBE": -2.67}, {"member": "θ-CuAl₂(101)", "rev-vdW-DF2": -3.11, "r²SCAN+rVV10": -3.08, "optB88-vdW": -3.24, "RPBE": -2.15}], "agreement": {"margin": 0.05, "all methods but RPBE": {"on_each_member's_sign": {"agree": 62, "disagree": 0}, "on_each_pair's_order": {"agree": 1689, "disagree": 63, "too_close_to_tell": 139}}, "all methods": {"on_each_member's_sign": {"agree": 62, "disagree": 0}, "on_each_pair's_order": {"agree": 1568, "disagree": 167, "too_close_to_tell": 156}}, "r²SCAN+rVV10 against rev-vdW-DF2": {"on_each_member's_sign": {"agree": 62, "disagree": 0}, "on_each_pair's_order": {"agree": 1734, "disagree": 28, "too_close_to_tell": 129}, "mean_difference": -0.0316, "mean_absolute_difference_as_percent_of_the_mean_size": 3.1, "mean_absolute_difference_in_changes_between_members_as_percent_of_their_mean_size": 14.7}, "optB88-vdW against rev-vdW-DF2": {"on_each_member's_sign": {"agree": 62, "disagree": 0}, "on_each_pair's_order": {"agree": 1745, "disagree": 12, "too_close_to_tell": 134}, "mean_difference": -0.00903, "mean_absolute_difference_as_percent_of_the_mean_size": 2.4, "mean_absolute_difference_in_changes_between_members_as_percent_of_their_mean_size": 11.0}, "RPBE against rev-vdW-DF2": {"on_each_member's_sign": {"agree": 62, "disagree": 0}, "on_each_pair's_order": {"agree": 1651, "disagree": 87, "too_close_to_tell": 153}, "mean_difference": 0.751, "mean_absolute_difference_as_percent_of_the_mean_size": 26.5, "mean_absolute_difference_in_changes_between_members_as_percent_of_their_mean_size": 25.1}}}]}